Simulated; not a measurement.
{"formula": "Bi3PoCl7", "space_group": "P3m1", "property": "spin–orbit splittings at the band edges", "method": {"name": "r²SCAN with spin–orbit coupling", "program": "dft", "known_error": "In our tests on 11 semiconductors with no atom heavier than tellurium, r²SCAN's split-off energies were typically 5% under the measured ones (in Carrier and Wei, arXiv:cond-mat/0403409), while its gaps are usually too narrow, and its spin splittings have had only one test against measurement (Sakano et al., arXiv:1205.3005)."}, "notes": ["The bands, and so the gap, were made self-consistent with spin–orbit coupling, with no atom moved.", "Coordinates of k are in the reciprocal axes of the conventional cell.", "The remaining notes are on the crystal's structure and ground state.", "Nearly all the compounds of Po from which the hull is built are copies of like elements' compounds, so a missing competing phase is likelier than usual.", "Without spin–orbit coupling, the gap in r²SCAN+rVV10 of a compound of Pb, Bi or Po can be far wider than the real one, as it is in PbTe and Bi₂Te₃.", "With spin–orbit coupling a gap in r²SCAN+rVV10 is usually too narrow, so it needn't be nearer the real one than the gap without."], "structure": {"cell": {"a": 8.165, "c": 6.292}, "sites": [["Bi", "3d", 0.1652, 0.8348, 0], ["Po", "1a", 0, 0, 0.3189], ["Cl", "1b", "1/3", "2/3", 0.7229], ["Cl", "3d", 0.4906, 0.5094, 0.2331], ["Cl", "3d", 0.8371, 0.1629, 0.7637]], "relaxed_in": "r²SCAN+rVV10", "starting_structure": "a guess, made by putting other elements into another crystal's structure, with its cell estimated from like compounds, by learned potentials and a fit to DFT's volumes"}, "values": {"r²SCAN_gap_without_the_coupling_eV": 2.5, "r²SCAN_gap_with_the_coupling_eV": 1.22, "valence_top_at": "H", "conduction_bottom_at": "near k = (0.02, 0, 0)", "valence_spin_splitting_meV": 290, "conduction_spin_splitting_meV": 10, "conduction_spin_splitting_coefficient_α_eV_Å": 0.28}, "ground_state": {"method": "r²SCAN+rVV10", "program": "dft", "energy_above_hull_meV_per_atom": 50, "magnetic_order": "none"}, "notes_on_the_results": {"notes": ["Without the coupling, the valence edge at H has three levels within 445 meV. With it, the second pair of levels there lies 383 meV lower than the first, and the third 1.18 eV lower. The closest fit to one threefold level has a split-off energy of 854 meV. That doesn't count as a value, since levels so far apart may be unrelated, and fit by chance.", "Without the coupling, the conduction edge isn't a threefold level that lies clear of the other bands, so it gets no split-off energy.", "Spins at the valence edge: the band's two branches lie 292 meV apart, with their spins along [0 0 1]. The edge is a valley away from the k-points at which time reversal makes them meet, so it has no linear coefficient. Of such points the band comes nearest to the edge at L, 146 meV lower, near which its branches part by 2αk, with α of 0.89 eV Å along [0 1 0], 0.12 roughly along [0 0 1], and next to nothing at right angles to both.", "Spins at the conduction edge: the band's two branches lie 10 meV apart. The edge lies 0.018 Å⁻¹ from Γ, where time reversal makes them meet, and 2.6 meV lower than the band there. Near Γ they part by 2αk, with a linear coefficient α of 0.28 eV Å across [0 0 1] and next to nothing along it. The spins circle round the point at right angles to k, in Rashba's pattern. Their component along any one axis makes up at most 50% of their squared length, with each direction of k weighted by its splitting squared. Rashba's pattern makes up 100% of the spins' squared length, with the same weights."]}, "run_times": {"this_property": ["r²SCAN single point, 2 runs (11 atoms): 18 s (36 k-points) and 38 s (150 k-points) on 4 vCPUs (Intel Xeon).", "r²SCAN single point with band energies, 2 runs (11 atoms, 36 k-points): 11 s (bands at 58 k-points) and 14 s (bands at 62 k-points) on 16 vCPUs (AMD EPYC).", "r²SCAN single point with band energies (11 atoms, 36 k-points, bands at 42 k-points): 46 s on 4 vCPUs (Intel Xeon).", "r²SCAN+SOC single point with band energies (11 atoms, 36 k-points, with a search for the band edges over many further k-points): 3.6 min on 16 vCPUs (AMD EPYC).", "Together these used 71 vCPU-minutes."]}}